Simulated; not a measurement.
{"formula": "K2Na2NpO4", "space_group": "C2/m", "property": "electric field gradients and quadrupole couplings", "method": {"name": "r²SCAN+U (U = 1 eV on Np)", "program": "dft", "known_error": "In our tests on 74 crystals, none a known magnet or with a U, 83 quadrupole couplings lay typically 10% from the measured ones, but small ones can be far off, and in four salts with nearly degenerate d orbitals Fe's Mössbauer splittings were mostly 1.6 to 3 times too large."}, "notes": ["The gradients are for atoms at rest. Vzz is the tensor's principal value of largest size. A coupling is the size of eQVzz/h, for the isotope's tabulated quadrupole moment Q (Stone, IAEA, INDC(NDS)-0833, 2021). A site's number counts its element's sites in the structure's order.", "Spin–orbit coupling is left out, which can move the gradients at and beside Np. In our tests it moved some heavy elements' by next to nothing, and Bi's in Bi₂Se₃ by over half.", "The gradients are those of the magnetic state, whose order, uneven filling of the orbitals or slight distortion can give a site a gradient or an asymmetry that the structure's symmetry forbids. Where it makes a site's atoms differ, the largest is given. An NQR line leaves out the hyperfine field of that order, which would split it.", "The remaining notes are on the crystal's structure and ground state.", "The ground state's moments on neptunium are the spins alone, without the orbital moments that spin–orbit coupling brings. The real moments on neptunium, and their order, may be quite different, or they may vanish.", "With spin–orbit coupling a gap in r²SCAN+U is usually too narrow, so it needn't be nearer the real one than the gap without.", "r²SCAN+U can choose the wrong magnetic order, or give one to a crystal that really has none."], "caution": "Some of these results are doubtful; see the notes after them.", "values": {"sites": {"K": {"Vzz_1e21_V_per_m2": 4.06, "asymmetry": 0.63, "isotope": "39K", "quadrupole_coupling_size_MHz": 5.92, "highest_NQR_line_MHz": 3.15}, "Na": {"Vzz_1e21_V_per_m2": -1.69, "asymmetry": 0.93, "Vzz_axis": "towards a neighbouring O", "isotope": "23Na", "quadrupole_coupling_size_MHz": 4.26, "highest_NQR_line_MHz": 2.42}, "Np": {"Vzz_1e21_V_per_m2": null}, "O1": {"Vzz_1e21_V_per_m2": -1.5, "asymmetry": 0.32, "isotope": "17O", "quadrupole_coupling_size_MHz": 0.927, "highest_NQR_line_MHz": 0.273}, "O2": {"Vzz_1e21_V_per_m2": -1.59, "asymmetry": 0.26, "isotope": "17O", "quadrupole_coupling_size_MHz": 0.983, "highest_NQR_line_MHz": 0.291}}}, "structure": {"cell": {"a": 12.568, "b": 3.631, "c": 8.772, "beta": 127.15}, "sites": [["K", "4i", 0.1818, 0, 0.7925], ["Na", "4i", 0.3536, 0, 0.6132], ["Np", "2a", 0, 0, 0], ["O", "4i", 0.1974, 0, 0.2828], ["O", "4i", 0.4375, 0, 0.1]], "relaxed_in": "r²SCAN+U (U = 1 eV on Np)", "starting_structure": "a calculated one from the Alexandria database"}, "ground_state": {"method": "r²SCAN+U", "program": "dft", "energy_above_hull_meV_per_atom": 23, "magnetic_order": "ferromagnetic", "kind_of_order_is_decided_in_this_method": false}, "notes_on_the_results": {"notes": ["In 10²¹ V/m², Vzz comes out as +40.0 (asymmetry 0.09) at Np. That isn't given as a value, since the f shell may be partly filled, and this calculation can't be relied on for which of its orbitals are filled.", "Where the asymmetry is near 1, Vzz's sign and axis say little.", "The remaining notes are on the crystal's structure and ground state.", "The magnetic order is undecided, since the lowest states are too close to rank with confidence.", "The electrons with a U may settle in several states, and this is the lowest that a search found in this cell."]}, "run_times": {"this_property": ["r²SCAN+U single point with electric field gradients (9 atoms, 240 k-points, spin-polarised): 28 s on 16 vCPUs (Intel Xeon)."]}}